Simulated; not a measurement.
{"formula": "RbCeAuSe3", "space_group": "Cmcm", "property": "spin–orbit splittings at the band edges", "method": {"name": "r²SCAN with spin–orbit coupling", "program": "dft", "known_error": "In our tests on 11 semiconductors with no atom heavier than tellurium, r²SCAN's split-off energies were typically 5% under the measured ones (in Carrier and Wei, arXiv:cond-mat/0403409), while its gaps are usually too narrow, and its spin splittings have had only one test against measurement (Sakano et al., arXiv:1205.3005)."}, "notes": ["The bands, and so the gap, were made self-consistent with spin–orbit coupling, with no atom moved.", "The crystal has an inversion, which with time reversal keeps every level twofold, so no band's spins are split.", "Coordinates of k are in the reciprocal axes of the conventional cell.", "The remaining notes are on the crystal's structure and ground state.", "r²SCAN leaves the 4f electron of trivalent Ce at the Fermi level, which can make an insulator a metal. A partly filled 4f shell has several states in r²SCAN, and a calculation can end in one that is up to 0.1 eV per atom above the lowest.", "With spin–orbit coupling a gap in r²SCAN+rVV10 is usually too narrow, so it needn't be nearer the real one than the gap without."], "caution": "The crystal's structure or ground state is in some doubt; see the notes after the results.", "values": {"r²SCAN_gap_without_the_coupling_eV": 0.71, "r²SCAN_gap_with_the_coupling_eV": 0.58, "valence_top_at": "Γ", "conduction_bottom_at": "zone-boundary point k = (0.5, 0.5, 0)", "valence_spin_splitting_meV": 0, "valence_spin_splitting_coefficient_α_eV_Å": 0, "conduction_spin_splitting_meV": 0, "conduction_spin_splitting_coefficient_α_eV_Å": 0}, "structure": {"cell": {"a": 4.218, "b": 14.894, "c": 10.778}, "sites": [["Rb", "4c", 0, 0.252, 0.25], ["Ce", "4a", 0, 0, 0], ["Au", "4c", 0, 0.5426, 0.25], ["Se", "4c", 0, 0.9329, 0.25], ["Se", "8f", 0, 0.3714, 0.5446]], "relaxed_in": "r²SCAN+rVV10", "starting_structure": "a calculated one, made by putting other elements into a structure from the Materials Project or the Crystallography Open Database and relaxing it with the learned potential PET-OMat"}, "ground_state": {"method": "r²SCAN+rVV10", "program": "dft", "energy_above_hull_meV_per_atom": 0, "magnetic_order": "none"}, "notes_on_the_results": {"notes": ["Without the coupling, neither edge is a threefold level that lies clear of the other bands, so no split-off energy is given.", "The remaining notes are on the crystal's structure and ground state.", "At its size, the gap in r²SCAN+rVV10 is typically 20 to 40% too narrow, by our tests, and can be under half the real one.", "Its Ce comes out tetravalent, with no moment, which is doubtful in a compound without N, O, F or Cl: in our tests Ce was trivalent in all 30 such compounds that had a gap and a measured structure, though most of their formulas ask for that. So the real crystal, if it exists, may have moments on Ce, and then a narrower gap or none, whatever the method's usual error."]}, "run_times": {"this_property": ["r²SCAN single point, 2 runs (12 atoms): 17 s (48 k-points) and 24 s (120 k-points) on 4 vCPUs (Intel Xeon).", "r²SCAN single point with band energies (12 atoms, 80 k-points, bands at 100 k-points): 8 s on 16 vCPUs (AMD EPYC).", "r²SCAN single point with band energies (12 atoms, 80 k-points, bands at 24 k-points): 34 s on 4 vCPUs (Intel Xeon).", "r²SCAN+SOC single point with band energies (12 atoms, 81 k-points, with a search for the band edges over many further k-points): 12 s on 16 vCPUs (AMD EPYC).", "Together these used 10 vCPU-minutes."]}}